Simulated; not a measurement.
{"material": "amorphous SiO₂/largely crystalline HfO₂ with an oxide layer of 75% Nb and 25% Ge", "family": "dipole layers between amorphous silica and largely crystalline hafnia", "design": {"dopant": "Ge", "codopant": "Nb", "share": 75}, "added_cations_1e14_per_cm2": {"Ge": 1.81, "Nb": 5.44}, "method": "Learned potentials made this structure. NEP89 quenched the two films, and PET-MAD relaxed them, and then, with every mass set to 25 u, melted the middle of the stack at 5000 K, held it at 3200 K for 4.5 ps, cooled it to 1400 K in 9 ps and then to 100 K, and relaxed it. r²SCAN at 500 eV (PAW, Γ point, dipole correction) then relaxed it for up to 12 steps, towards 0.12 eV/Å. Atoms tagged 0 stayed where the potentials put them, and those tagged 2 moved as one body. The undoped stacks' and crystalline oxides' values were calculated beforehand in the DFT code, with the same PAW files. A threshold shift is the vacuum step of a blank, which is the same stack with a layer of HfO₂, less this stack's.", "check_against_measurements": "This method missed its check: for six elements, differences between mean shifts were 0.32 V off, where 0.25 was allowed and predicting no change gives 0.44. That supports a large change's direction, and not its size. The other quantities are unchecked. No measured shift was compared for Ge. No measured shift was compared for Nb.", "limits": "There is no silicon channel, gate metal or fixed charge, and the layer was put at the interface by hand. The potentials have no explicit long-range electrostatics. PET-MAD's energies favour large dipoles more than r²SCAN's do, so it probably exaggerates differences between layers. The slab's free faces can set its gap. The melt's height is fixed by an assumed volume for each oxide, which the added thickness mostly repeats.", "note": "This is one small glass. Its step scatters from glass to glass by 0.6 to 1.2 V, depending on the layer, so only the mean of many is a prediction. A state's shares are as the DFT code divides it among the atoms, and another division would give other shares.", "zero_of_the_shifts": "The blank only adds HfO₂ to HfO₂, which should shift nothing, yet its vacuum step lies 0.26 ± 0.05 V from that of the stack with no layer, for an unknown cause. So the zero of these shifts is unsure by about that much, and those from the blank were mostly more negative than the measured ones. This layer's mean shift is negative from the blank and positive from the stack with no layer, so the calculation doesn't show which way it moves a threshold.", "threshold_shift_of_all_cells_V": {"mean": -0.16, "standard_error": 0.061, "cells": 126, "mean_from_the_stack_with_no_layer": 0.1}, "r2SCAN": {"vacuum_step_hafnia_less_silica_eV": -2.398, "slab_gap_eV": 3.329, "highest_filled_state_shares": {"O": 0.96, "Si": 0.02, "Hf": 0.0, "Nb": 0.01, "Ge": 0.0}, "lowest_empty_state_shares": {"O": 0.33, "Si": 0.0, "Hf": 0.09, "Nb": 0.58, "Ge": 0.01}, "threshold_shift_V": 0.779, "largest_force_left_eV_per_angstrom": 0.07, "dopants": {"Ge": {"effective_coordination_number": 4.48, "oxygen_bond_angstrom": 1.786, "share_of_its_oxygens_on_Si": 0.22, "share_of_its_oxygens_on_Hf": 0.44}, "Nb": {"effective_coordination_number": 4.76, "oxygen_bond_angstrom": 1.924, "share_of_its_oxygens_on_Si": 0.22, "share_of_its_oxygens_on_Hf": 0.56}}, "Si_O_Si_bridges": 42, "oxygens_on_one_Si": 12, "O_O_bonds": 0}, "structure_from_the_learned_potentials": {"cell_angstrom": [10.5, 10.5, 30.0], "elements": "O O O O O O Si Si O Si Si O Si Si O O O Si O O O O O Si O Si O O O O O O Si O O Si Si Si O Si O O O O Si O O O Si O O Si Si Si O Si O O O Si O Si O O O Si O O O Si O O O Hf O Hf O O Hf O O O O O Hf Hf O O O O O O Hf O Hf O O O O Hf O O O O O O Hf Hf Hf Hf O O Hf O O O Hf Hf O O O Hf O O O Hf Hf Hf O Hf O O O Hf Hf O O Hf O O O O O Hf Nb Nb O O O O O O O Nb O O O Ge O Nb Ge O O Nb O O O O O O Nb", "tags": "010010110101110000001111100001100101110110010101000011100010001111111111211221122212122212112112111122211112121122222122212122222121121112112111111111111111111111111111111", "positions_angstrom": [[6.141, 8.973, 7.49], [2.34, 3.126, 12.722], [9.391, 1.949, 9.25], [10.166, 5.298, 6.444], [0.64, 8.861, 12.284], [6.963, 2.756, 8.602], [8.333, 3.213, 9.369], [6.169, 1.1, 17.248], [1.742, 6.793, 5.672], [4.42, 8.702, 10.651], [8.683, 5.002, 7.05], [8.698, 0.465, 11.309], [8.901, 3.592, 12.271], [0.811, 10.327, 12.934], [5.403, 3.307, 6.644], [3.148, 7.397, 7.848], [1.824, 9.548, 8.173], [3.17, 6.574, 6.444], [3.683, 3.306, 8.622], [4.172, 9.455, 9.239], [5.305, 9.574, 11.686], [8.28, 2.401, 13.218], [2.368, 10.475, 19.001], [3.26, 3.598, 10.11], [5.182, 7.385, 10.138], [0.199, 6.823, 6.194], [8.494, 9.266, 6.766], [4.538, 7.1, 5.715], [6.724, 8.22, 5.194], [1.77, 3.013, 10.219], [3.344, 8.127, 17.167], [7.877, 6.436, 6.828], [0.592, 8.653, 8.76], [1.241, 0.862, 11.739], [10.077, 9.801, 9.243], [9.02, 0.422, 9.729], [1.52, 7.768, 11.472], [5.949, 9.491, 13.182], [7.638, 0.006, 9.004], [5.393, 5.411, 13.112], [2.05, 10.307, 13.957], [3.407, 5.007, 6.695], [8.854, 4.558, 8.623], [10.35, 3.031, 11.904], [5.357, 8.448, 6.133], [4.338, 6.508, 13.694], [4.016, 9.436, 6.475], [3.06, 8.254, 11.421], [8.147, 7.855, 5.984], [7.968, 3.675, 6.364], [6.979, 1.038, 6.657], [7.304, 10.127, 7.477], [3.95, 2.841, 12.706], [4.969, 5.808, 10.103], [7.103, 0.116, 13.4], [4.506, 4.257, 7.611], [0.11, 7.644, 7.596], [5.345, 5.358, 8.524], [6.75, 8.086, 13.25], [3.329, 9.028, 7.923], [9.567, 7.525, 5.216], [6.842, 2.643, 6.992], [8.025, 3.589, 10.902], [9.867, 0.272, 13.577], [7.971, 7.275, 18.769], [8.476, 0.803, 12.887], [3.452, 5.211, 10.329], [4.284, 2.82, 11.116], [5.724, 5.384, 11.503], [1.29, 2.475, 11.661], [9.318, 7.261, 14.16], [2.554, 2.348, 15.153], [10.412, 3.446, 24.804], [6.875, 9.005, 19.348], [4.864, 0.948, 16.3], [10.411, 10.137, 23.278], [5.161, 9.019, 22.991], [6.801, 5.056, 21.097], [5.196, 6.41, 20.644], [5.16, 6.297, 22.792], [5.162, 3.767, 22.982], [6.909, 3.448, 24.801], [3.504, 2.424, 20.45], [8.661, 9.022, 22.986], [5.141, 1.02, 20.623], [6.911, 4.886, 23.272], [10.413, 6.253, 24.744], [10.409, 1.004, 24.755], [6.973, 2.34, 20.864], [1.66, 9.017, 22.987], [0.017, 5.191, 21.166], [3.45, 5.179, 21.107], [1.66, 7.545, 24.375], [3.418, 0.017, 21.273], [3.424, 3.95, 19.206], [8.662, 3.772, 22.989], [6.828, 10.212, 17.738], [0.014, 1.828, 16.368], [5.482, 7.457, 18.747], [8.485, 6.462, 20.659], [5.169, 1.046, 22.794], [8.661, 6.299, 22.789], [3.408, 8.693, 24.806], [6.816, 10.37, 21.082], [3.512, 7.601, 20.449], [5.111, 6.174, 16.419], [6.96, 3.716, 19.415], [1.661, 2.298, 24.38], [8.874, 2.996, 16.848], [5.16, 7.546, 24.378], [8.691, 2.418, 18.79], [7.394, 4.552, 17.364], [10.413, 4.884, 23.272], [3.412, 6.25, 24.747], [1.665, 6.294, 22.789], [10.409, 8.694, 24.802], [3.411, 10.131, 23.277], [3.405, 6.887, 15.414], [6.91, 6.254, 24.746], [6.911, 8.695, 24.804], [8.662, 1.052, 22.794], [1.791, 1.148, 20.696], [1.663, 3.765, 22.985], [1.7, 5.022, 19.29], [3.412, 3.444, 24.802], [3.412, 4.883, 23.272], [8.66, 7.549, 24.374], [5.162, 2.3, 24.376], [3.414, 1.002, 24.747], [8.662, 1.184, 20.681], [1.657, 1.045, 22.797], [2.381, 0.037, 16.408], [6.815, 7.635, 21.024], [6.911, 10.137, 23.279], [10.45, 3.815, 19.537], [0.255, 10.274, 20.998], [5.239, 4.869, 19.088], [8.661, 2.299, 24.381], [1.487, 8.124, 19.314], [10.272, 2.386, 21.036], [6.915, 1.004, 24.754], [0.01, 9.779, 17.962], [2.746, 5.153, 16.079], [1.628, 6.506, 20.682], [3.383, 8.789, 18.865], [1.694, 3.647, 16.105], [9.17, 5.031, 12.891], [10.147, 7.629, 20.669], [7.312, 1.907, 16.423], [0.422, 4.466, 14.815], [4.304, 1.431, 13.387], [4.771, 3.964, 13.49], [4.765, 9.524, 14.328], [6.617, 6.347, 17.374], [2.73, 3.008, 17.649], [8.75, 9.832, 19.715], [1.527, 7.022, 14.721], [7.606, 7.006, 14.283], [7.493, 7.282, 16.035], [1.094, 0.704, 17.495], [10.415, 9.079, 19.644], [8.689, 4.797, 19.537], [5.743, 2.014, 18.637], [3.594, 0.529, 14.904], [6.793, 5.5, 13.961], [1.199, 6.324, 12.152], [0.953, 1.983, 19.003], [0.027, 4.092, 17.464], [4.919, 9.893, 19.373], [0.967, 7.681, 9.971], [0.208, 6.037, 13.763]]}, "structure_after_r2SCAN": {"cell_angstrom": [10.5, 10.5, 30.0], "elements": "O O O O O O Si Si O Si Si O Si Si O O O Si O O O O O Si O Si O O O O O O Si O O Si Si Si O Si O O O O Si O O O Si O O Si Si Si O Si O O O Si O Si O O O Si O O O Si O O O Hf O Hf O O Hf O O O O O Hf Hf O O O O O O Hf O Hf O O O O Hf O O O O O O Hf Hf Hf Hf O O Hf O O O Hf Hf O O O Hf O O O Hf Hf Hf O Hf O O O Hf Hf O O Hf O O O O O Hf Nb Nb O O O O O O O Nb O O O Ge O Nb Ge O O Nb O O O O O O Nb", "tags": "010010110101110000001111100001100101110110010101000011100010001111111111211221122212122212112112111122211112121122222122212122222121121112112111111111111111111111111111111", "positions_angstrom": [[6.141, 8.973, 7.49], [2.36, 2.941, 12.758], [9.391, 1.949, 9.25], [10.166, 5.298, 6.444], [0.61, 8.746, 12.309], [6.963, 2.756, 8.602], [8.337, 3.21, 9.364], [6.169, 0.699, 17.291], [1.742, 6.793, 5.672], [4.413, 8.668, 10.642], [8.683, 5.002, 7.05], [8.709, 0.432, 11.299], [8.934, 3.494, 12.276], [0.819, 10.228, 12.902], [5.403, 3.307, 6.644], [3.148, 7.397, 7.848], [1.824, 9.548, 8.173], [3.17, 6.574, 6.444], [3.683, 3.306, 8.622], [4.172, 9.455, 9.239], [5.359, 9.453, 11.695], [8.295, 2.319, 13.233], [2.464, 10.048, 19.0], [3.281, 3.534, 10.124], [5.154, 7.343, 10.133], [0.199, 6.823, 6.194], [8.494, 9.266, 6.766], [4.538, 7.1, 5.715], [6.724, 8.22, 5.194], [1.791, 2.956, 10.246], [3.444, 7.789, 17.224], [7.877, 6.436, 6.828], [0.592, 8.653, 8.76], [1.246, 0.736, 11.685], [10.077, 9.801, 9.243], [9.022, 0.418, 9.718], [1.518, 7.696, 11.468], [6.02, 9.359, 13.178], [7.638, 0.006, 9.004], [5.435, 5.296, 13.1], [2.086, 10.199, 13.893], [3.407, 5.007, 6.695], [8.854, 4.558, 8.623], [10.368, 2.893, 11.921], [5.357, 8.448, 6.133], [4.413, 6.385, 13.75], [4.016, 9.436, 6.475], [3.049, 8.226, 11.421], [8.147, 7.855, 5.984], [7.968, 3.675, 6.364], [6.979, 1.038, 6.657], [7.304, 10.127, 7.477], [3.977, 2.704, 12.711], [4.976, 5.766, 10.111], [7.145, 0.012, 13.392], [4.506, 4.257, 7.611], [0.11, 7.644, 7.596], [5.345, 5.358, 8.524], [6.848, 7.973, 13.325], [3.329, 9.028, 7.923], [9.567, 7.525, 5.216], [6.842, 2.643, 6.992], [8.056, 3.553, 10.914], [9.896, 0.202, 13.567], [8.028, 6.801, 18.812], [8.5, 0.726, 12.878], [3.478, 5.14, 10.381], [4.287, 2.708, 11.116], [5.761, 5.339, 11.495], [1.312, 2.352, 11.657], [9.38, 7.082, 14.29], [2.546, 2.087, 15.203], [10.511, 2.978, 24.833], [6.962, 8.57, 19.357], [4.834, 0.639, 16.39], [10.509, 9.668, 23.308], [5.259, 8.55, 23.02], [6.889, 4.608, 21.134], [5.287, 5.975, 20.684], [5.258, 5.828, 22.821], [5.26, 3.298, 23.011], [7.007, 2.979, 24.83], [3.577, 1.966, 20.475], [8.759, 8.553, 23.015], [5.226, 0.577, 20.669], [7.009, 4.417, 23.301], [10.512, 5.784, 24.773], [10.507, 0.535, 24.784], [7.074, 1.896, 20.914], [1.758, 8.548, 23.016], [0.118, 4.726, 21.205], [3.545, 4.724, 21.148], [1.758, 7.076, 24.405], [3.497, -0.447, 21.299], [3.526, 3.519, 19.255], [8.76, 3.303, 23.019], [6.836, 9.8, 17.762], [0.026, 1.383, 16.412], [5.536, 7.03, 18.781], [8.564, 6.007, 20.68], [5.267, 0.577, 22.824], [8.759, 5.831, 22.818], [3.506, 8.224, 24.835], [6.915, 9.924, 21.103], [3.601, 7.15, 20.52], [5.148, 5.734, 16.444], [7.046, 3.272, 19.46], [1.759, 1.829, 24.409], [8.905, 2.539, 16.883], [5.258, 7.077, 24.408], [8.767, 1.955, 18.829], [7.462, 4.122, 17.424], [10.511, 4.415, 23.302], [3.51, 5.782, 24.777], [1.764, 5.825, 22.819], [10.507, 8.226, 24.832], [3.509, 9.662, 23.307], [3.452, 6.592, 15.48], [7.008, 5.785, 24.776], [7.009, 8.226, 24.833], [8.76, 0.583, 22.824], [1.876, 0.697, 20.707], [1.761, 3.296, 23.015], [1.786, 4.586, 19.338], [3.51, 2.976, 24.832], [3.51, 4.414, 23.302], [8.758, 7.081, 24.403], [5.261, 1.831, 24.406], [3.512, 0.534, 24.776], [8.751, 0.736, 20.695], [1.755, 0.576, 22.826], [2.399, -0.352, 16.35], [6.899, 7.197, 21.056], [7.009, 9.668, 23.308], [10.55, 3.364, 19.559], [0.356, 9.806, 21.018], [5.337, 4.448, 19.125], [8.76, 1.83, 24.41], [1.59, 7.68, 19.376], [10.381, 1.922, 21.058], [7.014, 0.536, 24.784], [0.113, 9.292, 17.982], [2.747, 4.888, 16.124], [1.715, 6.056, 20.724], [3.474, 8.368, 18.945], [1.691, 3.384, 16.151], [9.248, 4.921, 12.911], [10.225, 7.164, 20.687], [7.323, 1.498, 16.473], [0.512, 4.29, 14.827], [4.366, 1.322, 13.435], [4.79, 3.857, 13.462], [4.832, 9.394, 14.31], [6.645, 5.908, 17.399], [2.798, 2.74, 17.664], [8.841, 9.377, 19.727], [1.597, 6.825, 14.792], [7.659, 6.835, 14.334], [7.48, 6.947, 16.104], [1.143, 0.248, 17.484], [10.506, 8.62, 19.666], [8.786, 4.323, 19.597], [5.801, 1.588, 18.71], [3.623, 0.326, 14.882], [6.852, 5.347, 13.926], [1.236, 6.251, 12.173], [1.057, 1.542, 18.997], [0.052, 3.681, 17.49], [5.015, 9.448, 19.451], [0.962, 7.661, 9.965], [0.274, 5.887, 13.797]]}, "run_times": ["melt and quench of 2 cells with the learned potential PET-MAD, 64 runs (171 atoms): 3,231 to 6,951 s each on 4 vCPUs (AMD EPYC).", "r²SCAN relaxation, 127 runs (171 atoms): 97 to 907 s each on 16 vCPUs (AMD EPYC, Intel Xeon).", "HSE06 single point, 4 runs (171 atoms): 388 to 1,281 s each on 16 vCPUs (AMD EPYC, Intel Xeon)."]}